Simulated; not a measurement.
{"formula": "HfCoGe2", "space_group": "P4/nmm", "property": "orbital make-up of the electronic states", "method": {"name": "r²SCAN, with Löwdin's projections of the states", "program": "our DFT code", "known_error": "In our tests on 61 crystals, our DFT code and VASP agreed within 0.05 eV on a centre and 1 point on a share nine times in ten, but another choice of orbitals often changes a share by 10 to 60% of itself, and typically moves a centre by 0.1 eV, or by 0.3 for an early metal's d and 0.7 for a metal's p."}, "notes": ["Our DFT code projects the states on free atoms' orbitals, made orthogonal by Löwdin's method, and our own script averages over energy, so counts and shares are approximate.", "A shell's centre is the mean energy of the middle 80% of its filled states, over all its element's atoms, and its marks are the means around their 10% and 90% points. Its count includes its share of the bonds, so a formally empty shell has one too.", "Energies are from the Fermi level, and states are counted down to −12 eV, or −17 for Hf 5d, Ge 4s and Ge 4p. A shell may have gaps between its marks, so its centre is a mean and needn't be a level. Weight in a distant band can pull a mark far out, and the centre too.", "Densities of states are of both spins, and are converged to about 5%, except beside narrow peaks and in dips. Those at the Fermi level are averaged over about 0.1 eV, so beside a steep edge they take in its tail.", "The rest of the states lies in shells that aren't named, such as most elements' outer s, or in no orbital, as between the atoms. Most metals' empty p shells aren't projected on, so their neighbours' counts and shares take in part of that weight.", "These states are calculated without spin–orbit coupling, which would split Hf 5d.", "The remaining notes are on the crystal's structure and ground state.", "r²SCAN puts the magnetic metals Cr, Fe and Co too low in energy beside many of their compounds, so one that has been made can seem unstable, most of all where that element is among its competing phases."], "caution": "The crystal's structure or ground state is in some doubt; see the notes after the results.", "values": {"filled_shells": {"Hf 5d": {"electrons_per_atom": 3.1, "centre_eV": -2.94, "lower_mark_eV": -8.0, "upper_mark_eV": -0.6}, "Co 3d": {"electrons_per_atom": 7.9, "centre_eV": -2.09, "lower_mark_eV": -4.1, "upper_mark_eV": -0.7}, "Ge 4s": {"electrons_per_atom": 1.4, "centre_eV": -9.05, "lower_mark_eV": -11.4, "upper_mark_eV": -4.0}, "Ge 4p": {"electrons_per_atom": 2.9, "centre_eV": -3.59, "lower_mark_eV": -7.5, "upper_mark_eV": -1.2}}, "states_at_the_fermi_level_per_eV_per_atom": 0.4, "mean_states_per_eV_per_atom_in_ranges_from_the_fermi_level": {"−1.5 to 0 eV": 0.77, "−0.3 to 0 eV": 0.44, "0 to 0.3 eV": 0.45, "0 to 1.5 eV": 0.47}, "shares_at_the_fermi_level_percent": {"Co 3d": 39, "Hf 5d": 27, "Ge 4p": 25, "Ge 4s": 5, "the rest": 5}, "states_at_the_fermi_level_per_eV_per_atom_of_its_element": {"Hf 5d": 0.43, "Co 3d": 0.62, "Ge 4s": 0.037, "Ge 4p": 0.2}}, "structure": {"origin_choice": 2, "cell": {"a": 3.821, "c": 8.645}, "sites": [["Hf", "2c", 0.25, 0.25, 0.2483], ["Co", "2a", 0.75, 0.25, 0], ["Ge", "2b", 0.75, 0.25, 0.5], ["Ge", "2c", 0.25, 0.25, 0.8423]], "relaxed_in": "r²SCAN", "starting_structure": "a calculated one from the Alexandria database"}, "ground_state": {"method": "r²SCAN", "program": "our DFT code", "energy_above_hull_meV_per_atom": 38, "magnetic_order": "antiferromagnetic"}, "notes_on_the_results": {"notes": ["Within 1.5 eV of the Fermi level the density of states, per eV and atom and averaged over about 0.1 eV, is highest (1.17) at the lower end of that range. Within 1.5 eV of the Fermi level it is lowest (0.33) at the upper end of that range.", "The remaining notes are on the crystal's structure and ground state.", "DFT often gives a metal weak moments that the real one lacks, so this one's may not be real.", "In its magnetic order, a distortion strains the crystal by up to 0.5%, which is averaged out in the structure that is given."]}, "run_times": {"this_property": ["Our DFT code, r²SCAN single point with density of states (16 atoms, 196 k-points, 1,152-point k-mesh for the density of states, spin-polarised): 77 s on 16 vCPUs (AMD EPYC)."]}}